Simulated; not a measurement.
{"formula": "Ru2IrO6", "space_group": "P321", "property": "magnetic moments under pressure", "method": {"name": "r²SCAN, from cells of slightly less and more volume with the shape and atoms relaxed, at 0 K", "program": "dft", "known_error": "In our tests of r²SCAN on three strongly magnetic metals, the net moment's fall with pressure was within 12% of the measured one in two of them, but three times too small in YFe₂, and in 29 crystals whose d ln m/d ln V was 1 or more, another meta-GGA found no magnetic order in half, and typically differed by a factor of two in the rest."}, "notes": ["The values leave out spin–orbit coupling.", "The remaining notes are on the crystal's structure and ground state.", "Without a U, r²SCAN can turn an insulating oxide or halide with moments into a metal.", "The magnetic orders were compared without spin–orbit coupling, which is strong on Ru, and can change which is lowest.", "r²SCAN can give a metal moments that are too large, or that the real one lacks, and can choose the wrong order."], "structure": {"cell": {"a": 8.675, "c": 4.314}, "sites": [["Ru", "3e", 0.3511, 0, 0], ["Ru", "3f", 0.6851, 0, 0.5], ["Ir", "1a", 0, 0, 0], ["Ir", "2d", "1/3", "2/3", 0.4932], ["O", "6g", 0.105, 0.2252, 0.2336], ["O", "6g", 0.1104, 0.5715, 0.2478], ["O", "6g", 0.2125, 0.4404, 0.7322]], "relaxed_in": "r²SCAN", "starting_structure": "a calculated one from the Alexandria database"}, "values": {"log_moment_slope_with_log_volume": 2.63, "hydrostatic_bulk_modulus_GPa": 242}, "ground_state": {"method": "r²SCAN", "program": "dft", "energy_above_hull_meV_per_atom": 93, "magnetic_order": "ferrimagnetic"}, "notes_on_the_results": {"notes": ["With 2% less and more volume (steps of 0.02 in ln V), and the shape and atoms relaxed, in the same magnetic order, the pressure changes by +5.02 and −4.65 GPa, which is a bulk modulus of 242 GPa. Each 1% of volume changes a by 0.16% and c by 0.68%.", "The integral of the spin density's size, which is 0.31 μB per atom, changes by −5.47% when squeezed and by +5.07% when stretched, so d ln m/d ln V is 2.63. The net moment changes by −0.025 and +0.029 μB per formula unit.", "The remaining notes are on the crystal's structure and ground state.", "Another structure of this formula, one from our own calculations in space group P4_2/mnm, lies 93 meV per atom below the crystal.", "Spin–orbit coupling takes the ground state's density of states at the Fermi level from 0.36 to 0.46 per eV per atom."]}, "run_times": {"this_property": ["r²SCAN relaxation in a fixed cell, 5 runs (27 atoms, 360 k-points, spin-polarised): from 77 s (5 steps) to 2.9 min (4 steps) on 16 vCPUs, summing to 11 min."]}}